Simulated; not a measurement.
{"formula": "UFeGa5", "space_group": "P4/mmm", "property": "Bader charges", "method": {"name": "r²SCAN, with Bader's analysis of the density", "program": "our DFT code", "known_error": "In our tests on over 100 crystals, our DFT code's and VASP's mean charges of an element differed by 0.01 e in the median, and by about 0.3 e at most, in perchlorates, where our DFT code's match a calculation with all the electrons."}, "notes": ["Sites are numbered by element in the order of the structure's list, and are given only where an element's atoms differ by 0.05 e or more.", "A Bader charge is not an oxidation state: in a salt it's usually smaller, and in an alloy it also counts how the atoms share the space.", "Our own script averages the atoms' charges, and gives any maximum of the density on a bond between two like atoms of a non-metal or metalloid to those atoms.", "Electrons between the atoms, as in an electride, count as an atom's unless the density has a maximum there.", "The values leave out spin–orbit coupling.", "The remaining notes are on the crystal's structure and ground state.", "A partly filled 5f shell has several states in r²SCAN, and a calculation can end in one that is up to 0.1 eV per atom above the lowest, with another gap and another ranking of the magnetic orders. In our tests, r²SCAN's volumes for metals with moments on uranium ran from 4% too small to 7% too large.", "DFT can miss strong correlation in the 5f bands of uranium, so the real states at the Fermi level may be quite different.", "r²SCAN can give a metal moments that are too large, or that the real one lacks, and can choose the wrong order."], "caution": "The crystal's structure or ground state is in some doubt; see the notes after the results.", "values": {"mean_charges_e": {"U": 1.21, "Fe": -0.17, "Ga": -0.21}, "charges_of_unlike_sites_e": {"Ga1": -0.39, "Ga2": -0.16}, "mean_basin_volumes_Å3": {"U": 20.6, "Fe": 13.6, "Ga": 17.8}}, "structure": {"cell": {"a": 4.249, "c": 6.833}, "sites": [["U", "1a", 0, 0, 0], ["Fe", "1b", 0, 0, 0.5], ["Ga", "1c", 0.5, 0.5, 0], ["Ga", "4i", 0, 0.5, 0.3086]], "relaxed_in": "r²SCAN", "starting_structure": "a calculated one from the Materials Project"}, "ground_state": {"method": "r²SCAN", "program": "our DFT code", "energy_above_hull_meV_per_atom": 0, "magnetic_order": "antiferromagnetic", "kind_of_order_is_decided_in_this_method": false}, "notes_on_the_results": {"notes": ["The remaining notes are on the crystal's structure and ground state.", "The ground state's moments on uranium are the spins alone, without the orbital moments that spin–orbit coupling brings. The real moments on uranium, and their order, may be quite different, and in many such metals they vanish.", "Its orders lie further apart than couplings of spins could put them, mostly by their fillings of the 5f orbitals, so the order is in doubt."]}, "run_times": {"this_property": ["Our DFT code, r²SCAN single point with Bader charges (14 atoms, 320 k-points, spin-polarised): 46 s on 16 vCPUs (AMD EPYC)."]}}